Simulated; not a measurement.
{"formula": "YInGa2S6", "space_group": "C2/c", "property": "band gap under pressure", "method": {"name": "r²SCAN, from cells of slightly less and more volume with the shape and atoms relaxed, at 0 K", "program": "dft", "known_error": "In our tests of r²SCAN on nine mostly stiff crystals without moments, the gap's dE/d ln V was on average 1.0 eV from the measured one and its dE/dP 7 meV per GPa, though a soft crystal's error per GPa can be many times that."}, "notes": ["The remaining notes are on the crystal's structure and ground state.", "The gap in r²SCAN is typically 20 to 30% too narrow, by our tests."], "structure": {"cell": {"a": 12.234, "b": 11.621, "c": 6.551, "beta": 101.7}, "sites": [["Y", "4e", 0, 0.0978, 0.25], ["In", "4e", 0, 0.7166, 0.25], ["Ga", "8f", 0.1886, 0.4145, 0.2881], ["S", "8f", 0.1185, 0.0926, 0.6478], ["S", "8f", 0.1269, 0.2552, 0.1042], ["S", "8f", 0.1387, 0.4206, 0.608]], "relaxed_in": "r²SCAN", "starting_structure": "a calculated one from the Alexandria database"}, "values": {"gap_slope_with_pressure_meV_per_GPa": 73.2, "gap_slope_with_log_volume_eV": -4.94, "least_direct_gap_slope_with_log_volume_eV": -4.58, "hydrostatic_bulk_modulus_GPa": 67.5}, "ground_state": {"method": "r²SCAN", "program": "dft", "energy_above_hull_meV_per_atom": 51, "band_gap_eV": 1.79, "magnetic_order": "none"}, "notes_on_the_results": {"notes": ["With 2% less and more volume (steps of 0.02 in ln V), and the shape and atoms relaxed, the pressure changes by +1.41 and −1.29 GPa, which is a bulk modulus of 67.5 GPa. Each 1% of volume changes a by 0.37%, b by 0.39% and c by 0.25%, and the angles too.", "The r²SCAN gap changes by +100 meV when squeezed and by −97 meV when stretched, so dE/d ln V is −4.94 eV and dE/dP is 73.2 meV per GPa.", "The least direct gap changes by +92 meV when squeezed and by −91 meV when stretched, so its dE/d ln V is −4.58 eV and its dE/dP is 67.8 meV per GPa."]}, "run_times": {"this_property": ["r²SCAN relaxation in a fixed cell, 7 runs (20 atoms, 90 k-points): from 15 s (3 steps) to 47 s (5 steps) on 16 vCPUs, summing to 3.5 min.", "r²SCAN single point with band energies, 3 runs (20 atoms, 24 k-points): from 7 s (bands at 30 k-points) to 9 s (bands at 31 k-points) on 16 vCPUs (AMD EPYC), summing to 24 s.", "Together these used 62 vCPU-minutes."]}}